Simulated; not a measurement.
{"step": "AlH3(N(CH3)3)* → AlH2(N(CH3)3)* + H*", "covered_by": "Ir*, 16 in the cell, or 15.6 a nm²", "face": "IrAl(110)", "about": "Part of a network of reactions for the thermal atomic layer deposition of IrAl on itself. The slab was cut from the crystal at rev-vdW-DF2's lattice (a = 3.006 Å), and is 6.5 Å thick, with its lowest 50% of atoms held and Al and Ir outermost. In rev-vdW-DF2 it had the lowest surface energy, by only 1 to 3%, of 8 endings of 5 low-index faces that aren't polar, each in its smallest cell, at chemical potentials midway between those of the film's equilibria with its two neighbouring solids. In rev-vdW-DF2's tests of this slab with Cl, CO and an adatom, a finer k-mesh than the energies' moved an energy of adsorption by up to 0.04 eV (2.2%), a wider cell (where the site was the same) by 0.02 eV (1.0%), and more held layers by 0.08 eV (4.1%), where the percentages are of those energies' mean size.", "method": "Plane-wave PAW DFT in our DFT code. rev-vdW-DF2 made the structures and vibrations, from starts that learned potentials proposed, and r²SCAN+rVV10, optB88-vdW and RPBE are single points on those structures. optB88-vdW is close kin to rev-vdW-DF2, so their agreement shows little. RPBE has no dispersion, so it binds large fragments too weakly, to the slab and to each other. A star marks what is adsorbed. Energies are electronic, with no zero-point energy unless they say so. PET-MAD ran with D3 dispersion. The slab is Al32Ir32, with its lowest 32 atoms held, in a cell of 1.02 nm² by 27.5 Å, with a dipole correction. Its k-mesh is 2×2 shifted for structures and 3×3 for energies, which are extrapolated from a Gaussian smearing of 0.2 eV. Each energy had a search for lower electronic states. rev-vdW-DF2's also tested for a magnet, and the other methods have spin only where it found one. In a bond or a structure the slab's atoms are marked (s) and the layer's (l), and z is from the slab's highest atom under the layer alone. Atoms count as bonded within 1.22 times the sum of their covalent radii plus 0.1 Å, and hollows of different stacking aren't told apart. Wavenumbers are with the slab held still, so by the reduced mass the stretch of a bond to one of its atoms is too low, by up to about half where that atom is much the lighter. The layer is held still too, so the stretch of a heavy atom's bond to one of its light atoms can be several times too low. The layer serves as the surface. Its atoms stay near their places in the lowest arrangement found in which all touch the slab, and none of the slab's moves by over about 1.8 Å. Each energy is taken against that layer alone. Whatever the equation names is added to the whole layer. Whether such a layer would form, or last at a process's temperature, isn't tested here. Each reactant and product is at its lowest found, in a cell of its own with the whole layer.", "the_layer_alone_in_rev-vdW-DF2": {"copies_by_their_bonds": {"Ir to 1 Al and 2 Ir": 4, "Ir to 2 Al and 2 Ir": 4, "Ir to 2 Al and 1 Ir": 4, "Ir to 1 Al and 1 Ir": 4}, "contacts_of_bonding_length_between_copies": {"Ir–Ir": 44}}, "search": "The learned potential PET-MAD began 18 scans and 40 guesses with the bonds half made, and refined the lowest. DFT tried 2 of its lowest paths, and a lower one may exist. Moves between sites are taken to be faster than the step.", "known_errors": ["Against 15 barriers of small molecules on Ru, Rh, Ir and NiAl, derived from measurements (three are those of functionals that match molecular beams, one of them RPBE), the mean absolute error was 0.41 eV (46% of the mean size) in rev-vdW-DF2, 0.50 (55%) in r²SCAN+rVV10, 0.35 (39%) in optB88-vdW and 0.16 (18%) in RPBE. On average rev-vdW-DF2 put the 7 from the gas 0.56 eV (77%) too low, the 5 splittings on the surface 0.29 eV (31%) too low and the 3 recombinations 0.28 eV (22%) too high. In rev-vdW-DF2, 29 differences between them of over 0.2 eV (0.87 on average) were 58% off, and 86% had the right sign. So rev-vdW-DF2 missed our pass mark (0.2 eV and 25%, with differences under 50% off and 85% right in sign). RPBE met it. Trends between faces are barely tested. No measured case had a halogen, a precursor or a large ligand, or was on Mo or a silicide.", "In all 26 whole reactions that were checked against tabulated enthalpies (of metal halides, carbonyls and RuO₄), all four methods put the way from the gaseous precursor to the film too far uphill, by a mean 1.6 to 1.9 eV a molecule (47% to 57% of the mean size). Their spread doesn't show this error, and how it's shared among the steps is unknown.", "That check is of clean faces. Among spectators only two values were checked, water's binding among O on Ru and CO's barrier to burning among O on Rh (with 0.44 of a layer, against the measured 0.5), and the mean absolute error was 0.18 eV (20% of the mean size) in rev-vdW-DF2, 0.33 (37%) in r²SCAN+rVV10, 0.18 (21%) in optB88-vdW and 0.27 (30%) in RPBE. These are too few for a pass.", "A lower arrangement may exist. A fragment that is no step's reactant has seldom had such a start.", "Of 161 random states and tops on covered faces, a search twice as long from another seed found one lower by over 0.1 eV for 29 (18%), by 1.12 eV at most, and only a higher one for 25. It found one for 1 of the 2 that had none.", "In 14 random cases with no spin in the narrower cells, VASP's r²SCAN+rVV10 gave the saddles' heights over their two ends within 0.008 eV of this program's on average (1.0% of their mean size), and 0.04 eV at worst."], "outcome": "The top is a saddle that was converged on DFT's forces, with a negative curvature along its mode. DFT relaxations from its two sides gave the structures before and after it. Those could stop at 0.05 eV/Å, so either may be a shelf and no true minimum.", "top_above_the_reactants_eV": {"covered": {"rev-vdW-DF2": 0.1, "r²SCAN+rVV10": 0.21, "optB88-vdW": 0.09, "RPBE": 0.06, "range": "0.15 eV, 130% of their mean size (0.12 eV without RPBE)"}}, "top_above_the_free_molecule_eV": {"covered": {"rev-vdW-DF2": -3.93, "r²SCAN+rVV10": -4.52, "optB88-vdW": -3.78, "RPBE": -2.86, "range": "1.66 eV, 44% of their mean size (0.74 eV without RPBE)", "signs": "agree"}, "clean": {"rev-vdW-DF2": -3.5, "r²SCAN+rVV10": -4.06, "optB88-vdW": -3.31, "RPBE": -2.6}}, "rise_of_the_top_from_the_clean_face_eV": {"rev-vdW-DF2": -0.43, "r²SCAN+rVV10": -0.46, "optB88-vdW": -0.47, "RPBE": -0.26, "range": "0.21 eV, 52% of their mean size (0.04 eV without RPBE)", "signs": "agree"}, "rates": {"about": "By transition-state theory, at kT/h over the highest in free energy of the top and the two sides, with no tunnelling, diffusion or count of equivalent paths. Where two fragments meet, a constant is per site, and is to be multiplied by both coverages. The adsorbate's atoms vibrate harmonically on a rigid slab, with imaginary modes and those under 50 cm⁻¹ raised to that, which understates the entropy of what is loosely bound. They leave out the layer's own vibrations and the entropy of its arrangements. The products apart have no energy here, so no rise to them is counted.", "°C": [200, 300, 400], "forward": {"rev-vdW-DF2_zero_point_change_to_the_top_eV": -0.04, "rev-vdW-DF2_prefactor_over_the_top_at_300_°C_per_s": "6.4e+12", "log10_rate_constant_per_s": {"rev-vdW-DF2": [12.2, 12.3, 12.4], "r²SCAN+rVV10": [11.0, 11.3, 11.6], "optB88-vdW": [12.3, 12.4, 12.5], "RPBE": [12.6, 12.6, 12.7], "range": [1.6, 1.3, 1.1], "range_without_RPBE": [1.3, 1.1, 0.9]}}, "from_the_gas": {"about": "Of an ideal gas that is trapped at every collision, and then either leaves or takes this step, on 15 sites a nm².", "collisions_per_site_and_s_at_10_Pa": [8600.0, 7800.0, 7200.0], "log10_chance_per_collision": {"rev-vdW-DF2": [0.0, 0.0, 0.0], "r²SCAN+rVV10": [0.0, 0.0, 0.0], "optB88-vdW": [0.0, 0.0, 0.0], "RPBE": [0.0, 0.0, 0.0], "range": [0.0, 0.0, 0.0], "range_without_RPBE": [0.0, 0.0, 0.0]}}}, "in_rev-vdW-DF2": {"apart": {"AlH3(N(CH3)3)*": "Al to 3 Ir; H to 1 Ir (×3)", "H*": "H to 2 Ir"}, "along_the_path": {"before": {"eV_against_the_top_on_the_structures_mesh": -0.07, "parting_Al1–H17_Å": 2.0, "bonded": "Al to 3 Ir; H to 1 Ir (×3)"}, "top": {"eV_against_the_top_on_the_structures_mesh": 0.0, "parting_Al1–H17_Å": 2.5, "bonded": "Al to 3 Ir; H to 1 Ir (×3)"}, "after": {"eV_against_the_top_on_the_structures_mesh": -0.01, "parting_Al1–H17_Å": 2.65, "bonded": "Al to 3 Ir; H to 1 Ir (×2); H to 2 Ir"}}, "at_the_top": {"bonds_to_the_slab_Å": {"Al1–Ir(l)": [2.36, 2.42, 2.43], "H15–Ir(l)": [1.68], "H16–Ir(l)": [1.68], "H17–Ir(l)": [1.65]}, "own_bonds_Å": {"Al1–N6": 1.98, "C2–N6": 1.49, "N6–C7": 1.49, "N6–C11": 1.49, "Al1–H15": 1.93, "Al1–H16": 1.91}, "bader_charge_e": 1.41, "bader_charges_e": {"Al1": 2.2, "C2": 0.28, "N6": -1.16, "C7": 0.27, "C11": 0.27}, "work_function_eV": {"the_layer_alone": 5.6, "with_it": 2.84}, "wavenumbers_cm-1": "224i 39 50 58 156 168 175 228 273 279 288 303 402 406 409 425 433 480 572 777 798 848 969 976 1036 1085 1086 1223 1224 1229 1395 1395 1425 1432 1435 1435 1452 1456 1464 1749 1761 1857 2932 2934 2938 3017 3019 3020 3042 3044 3045", "structure_Å": "Al1 0.00 0.00 4.00; C2 0.94 -0.24 6.67; H3 1.02 -1.32 6.47; H4 1.86 0.26 6.32; H5 0.83 -0.07 7.76; N6 -0.23 0.31 5.95; C7 -1.48 -0.37 6.40; H8 -1.62 -0.20 7.48; H9 -2.33 0.04 5.84; H10 -1.41 -1.44 6.19; C11 -0.34 1.78 6.17; H12 -0.49 1.98 7.24; H13 -1.19 2.17 5.59; H14 0.58 2.27 5.82; H15 -0.07 -1.92 4.11; H16 1.55 1.11 3.86; H17 -2.36 0.65 3.48; Ir(l) -1.29 0.92 2.26; Ir(l) 0.07 -1.86 2.44; Ir(l) 1.47 0.73 2.23"}}, "doubts": ["Some of these results are doubtful; see the notes after them."], "notes_on_the_results": {"doubts": ["In rev-vdW-DF2 2 of 4 starts of AlH3(N(CH3)3)* didn't stay as they were. The lowest of those became AlH2(N(CH3)3)* + H*, 0.23 eV below the given state, which may be short-lived.", "On PET-MAD 65 of 112 starts of AlH3(N(CH3)3)* broke up, so it may split as it lands. Its state is only the lowest that stayed whole."]}, "run_times": ["a search for a fragment's layers with the learned potential PET-MAD (84 atoms): 1,103 s on 16 vCPUs (AMD EPYC).", "anneals by molecular dynamics, and relaxations with a learned potential, and not DFT (80 atoms): 140 s on one shared H100.", "relaxations with a learned potential, and not DFT (80 atoms): 1 s on one shared H100.", "rev-vdW-DF2 relaxation of a slab in our DFT code, 3 runs (80 atoms): 71 to 182 s each on 16 vCPUs (AMD EPYC).", "rev-vdW-DF2 single point on a slab in our DFT code, with a search for lower electronic states, 4 runs (80 to 97 atoms): 33 to 814 s each on 16 vCPUs (AMD EPYC, Intel Xeon).", "a search for a fragment's poses with the learned potential PET-MAD (97 atoms): 1,596 s on 16 vCPUs (Intel Xeon).", "a search for a step's saddles with the learned potential PET-MAD (97 atoms): 997 s on 16 vCPUs (AMD EPYC).", "rev-vdW-DF2 search for a saddle and its ends in our DFT code, with the learned potential PET-MAD choosing the steps, 3 runs (97 atoms): 163 to 1,421 s each on 16 vCPUs (AMD EPYC, Intel Xeon).", "r²SCAN+rVV10 single point on a slab in our DFT code, with a search for lower electronic states, 2 runs (80 to 97 atoms): 139 to 196 s each on 16 vCPUs (AMD EPYC, Intel Xeon).", "optB88-vdW single point on a slab in our DFT code, with a search for lower electronic states, 2 runs (80 to 97 atoms): 67 to 119 s each on 16 vCPUs (Intel Xeon).", "RPBE single point on a slab in our DFT code, with a search for lower electronic states, 2 runs (80 to 97 atoms): 55 to 106 s each on 16 vCPUs (Intel Xeon).", "rev-vdW-DF2 force constants of an adsorbate by finite differences in our DFT code, 3 runs (97 atoms): 506 to 930 s each on 16 vCPUs (Intel Xeon)."]}